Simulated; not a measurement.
{"material": "TiSb on diamond(110)", "family": "contacts to diamond", "design": {"semiconductor": "diamond", "face": "(110)", "contact": "TiSb", "termination": null}, "name": "TiSb on diamond(110)", "semiconductor": "diamond", "semiconductor_face": "(110)", "contact": "TiSb", "contact_structure": "relaxed from COD 1531830", "contact_space_group": "P6_3/mmc", "spin": "none, so any magnetic order is left out", "terminating_element": null, "segregated_element": null, "method": "Periodic cells of alternating semiconductor and contact, each with two interfaces and its own orientation of the contact, which takes the strain. The learned potential PET-MAD chose each cell's endings and arrangement. Our DFT code then relaxed all but the semiconductor's middle in r²SCAN (PAW, 480 eV). A barrier joins r²SCAN's Fermi level to the bulk's HSE06 band edges through the electrostatic potential in that middle, with spin–orbit coupling in the valence edge. It and the interface energy are means of the cell's two interfaces. The interface energy is against the bulk semiconductor and the strained contact, whose strain energy is the learned potential's, at the chemical potentials given, and against the pure element for any added atoms. A relaxation has settled once its forces are under 0.12 eV/Å and the next step promises under 0.03 eV, or once they are under 0.35 eV/Å and two steps have gained under 0.03 eV.", "check_against_measurements": {"summary": "This method failed its comparison with measurements on such contacts. Against published hole barriers of 38 contacts on bare or terminated diamond, it was 0.62 eV off (root mean square), and 0.31 eV too high on average. The difference between two contacts or terminations was 0.66 eV off, which ties with the 0.67 eV of predicting none. Compounds and interface energies are unchecked. That comparison came before terminated faces were made to keep their order, and a rerun of most of those cases was no better. The calculated gap is 5.30 eV, against a measured 5.47 (as quoted by Baumann and Nemanich, Journal of Applied Physics 83, 2072, 1998). So these values are this method's, and aren't known to be a real contact's.", "properties": {}}, "notes": ["with one cell, the barrier is that of the arrangement found, and another search could give a different one", "every interface is clean and at 0 K; the search lets the outer 3 to 4 Å of each crystal mix, which for a reactive metal can take up most or all of the contact, as that may be only 11 Å thick", "the search is short and can miss the lowest arrangement, and the barriers have no image lowering or band bending", "the k-mesh is shifted to leave out the zone's centre, so states at a band's very edge aren't sampled; a negative barrier means that the Fermi level lies in the band, and its size is rough", "VASP supplied the band edges' small steps from the k-mesh to the true extrema, and the spin–orbit shift"], "electron_barrier_eV": 4.3, "hole_barrier_eV": 1.0, "hse06_band_gap_eV": 5.3, "interface_energy_J_per_m2": 3.11, "values_are": "means over the cells", "cells_without_a_result": 0, "barrier_standard_error_eV": 0.14, "barrier_standard_error_is": "from the 0.14 eV by which such a contact's cells usually scatter", "chemical_potentials_against_the_elements_eV": {"C": 0.0, "Ti": -0.58, "Sb": -0.58}, "cells": [{"contact_face": "(0001)", "contact_strains_percent": [1.3, -6.9], "area_angstrom2": 53.8, "formula": "C144Sb16Ti23", "electron_barrier_eV": 4.3, "hole_barrier_eV": 1.0, "interface_energy_J_per_m2": 3.11, "rough_electron_barriers_at_the_semiconductors_upper_and_lower_faces_from_the_field_in_its_middle_eV": [4.2, 4.4], "k_mesh": [4, 4, 1], "largest_force_eV_per_angstrom": 0.238, "relaxation_settled": true, "thickest_mixed_layer_angstrom": 0.0, "contact_atoms": 39, "contact_atoms_over_3.6_angstrom_from_the_semiconductors": 23, "structure_from_the_learned_potential": {"lattice_angstrom": [[0.0, 7.121, 0.0], [-7.553, 0.0, 0.0], [-2.863, -0.995, 30.279]], "species": ["Ti", "Ti", "Ti", "Ti", "Sb", "Sb", "Sb", "Sb", "Ti", "Ti", "Ti", "Ti", "Ti", "C", "C", "C", "C", "C", "C", "C", "C", "C", "C", "C", "C", "C", "C", "C", "C", "C", "C", "C", "C", "C", "C", "C", "C", "C", "C", "C", "C", "C", "C", "C", "C", "C", "C", "C", "C", "C", "C", "C", "C", "C", "C", "C", "C", "C", "C", "C", "C", "C", "C", "C", "C", "C", "C", "C", "C", "C", "C", "C", "C", "C", "C", "C", "C", "C", "C", "C", "C", "C", "C", "C", "C", "C", "C", "C", "C", "C", "C", "C", "C", "C", "C", "C", "C", "C", "C", "C", "C", "C", "C", "C", "C", "C", "C", "C", "C", "C", "C", "C", "C", "C", "C", "C", "C", "C", "C", "C", "C", "C", "C", "C", "C", "C", "C", "C", "C", "C", "C", "C", "C", "C", "C", "C", "C", "C", "C", "C", "C", "C", "C", "C", "C", "C", "C", "C", "C", "C", "C", "C", "C", "C", "C", "C", "C", "Ti", "Ti", "Ti", "Ti", "Ti", "Ti", "Sb", "Sb", "Sb", "Sb", "Ti", "Ti", "Ti", "Ti", "Sb", "Sb", "Sb", "Sb", "Ti", "Ti", "Ti", "Ti", "Sb", "Sb", "Sb", "Sb"], "cartesian_positions_angstrom": [[-2.525, 4.018, -11.949], [-6.292, 3.986, -11.915], [-4.402, -0.14, -11.864], [-0.646, -0.141, -11.878], [-2.523, 1.505, -10.53], [-6.311, 1.373, -10.506], [-4.407, 4.841, -10.118], [-0.635, 4.845, -10.12], [-6.294, 6.322, -8.763], [-1.198, 0.116, -8.486], [-3.84, 0.11, -8.482], [-6.297, 3.214, -8.476], [-2.517, 4.215, -8.215], [-1.256, 1.764, -6.957], [-3.789, 1.761, -6.958], [-6.299, 5.297, -6.948], [-7.55, 6.19, -6.932], [-5.045, 6.185, -6.931], [-2.523, 2.578, -6.916], [-3.764, 5.386, -6.908], [-1.278, 5.392, -6.907], [-0.011, 2.635, -6.912], [-5.032, 2.636, -6.907], [-2.523, 6.256, -6.887], [-6.297, 1.835, -6.864], [-6.293, 0.868, -5.694], [-6.295, 4.428, -5.689], [-2.515, 3.561, -5.681], [-3.769, 4.45, -5.674], [-7.546, 7.117, -5.675], [-1.262, 4.452, -5.673], [-3.79, 0.879, -5.665], [-5.044, 7.113, -5.675], [-0.011, 3.569, -5.673], [-1.25, 0.88, -5.666], [-5.025, 3.572, -5.67], [-2.519, 0.022, -5.642], [-6.296, 5.335, -4.414], [-3.782, 1.778, -4.409], [-7.558, 2.677, -4.406], [-7.547, 6.23, -4.412], [-5.04, 6.225, -4.412], [-5.036, 2.672, -4.407], [-6.3, 1.779, -4.413], [-1.255, 1.78, -4.41], [-2.52, 6.237, -4.399], [-2.52, 2.668, -4.41], [-3.774, 5.341, -4.404], [-1.259, 5.346, -4.405], [0.0, 0.0, -3.147], [-1.259, 4.451, -3.147], [0.0, 3.561, -3.147], [-1.259, 0.89, -3.147], [-5.036, 0.0, -3.147], [-6.294, 4.451, -3.147], [-5.036, 3.561, -3.147], [-6.294, 0.89, -3.147], [-2.518, 0.0, -3.147], [-3.777, 4.451, -3.147], [-2.518, 3.561, -3.147], [-3.777, 0.89, -3.147], [-6.294, 1.78, -1.888], [0.0, 6.231, -1.888], [-6.294, 5.341, -1.888], [0.0, 2.67, -1.888], [-3.777, 1.78, -1.888], [-5.036, 6.231, -1.888], [-3.777, 5.341, -1.888], [-5.036, 2.67, -1.888], [-1.259, 1.78, -1.888], [-2.518, 6.231, -1.888], [-1.259, 5.341, -1.888], [-2.518, 2.67, -1.888], [-5.036, 3.561, -0.629], [-6.294, 0.89, -0.629], [-5.036, 0.0, -0.629], [-6.294, 4.451, -0.629], [-2.518, 3.561, -0.629], [-3.777, 0.89, -0.629], [-2.518, 0.0, -0.629], [-3.777, 4.451, -0.629], [0.0, 3.561, -0.629], [-1.259, 0.89, -0.629], [0.0, 0.0, -0.629], [-1.259, 4.451, -0.629], [-3.777, 5.341, 0.629], [-5.036, 2.67, 0.629], [-3.777, 1.78, 0.629], [-5.036, 6.231, 0.629], [-1.259, 5.341, 0.629], [-2.518, 2.67, 0.629], [-1.259, 1.78, 0.629], [-2.518, 6.231, 0.629], [-6.294, 5.341, 0.629], [-7.553, 2.67, 0.629], [-6.294, 1.78, 0.629], [-7.553, 6.231, 0.629], [-2.518, 0.0, 1.888], [-3.777, 4.451, 1.888], [-2.518, 3.561, 1.888], [-3.777, 0.89, 1.888], [0.0, 0.0, 1.888], [-1.259, 4.451, 1.888], [0.0, 3.561, 1.888], [-1.259, 0.89, 1.888], [-5.036, 0.0, 1.888], [-6.294, 4.451, 1.888], [-5.036, 3.561, 1.888], [-6.294, 0.89, 1.888], [-1.259, 1.78, 3.147], [-2.518, 6.231, 3.147], [-1.259, 5.341, 3.147], [-2.518, 2.67, 3.147], [-6.294, 1.78, 3.147], [-7.553, 6.231, 3.147], [-6.294, 5.341, 3.147], [-7.553, 2.67, 3.147], [-3.777, 1.78, 3.147], [-5.036, 6.231, 3.147], [-3.777, 5.341, 3.147], [-5.036, 2.67, 3.147], [-6.294, 4.446, 4.387], [-6.293, 0.893, 4.394], [0.002, 3.555, 4.398], [-5.036, -0.0, 4.408], [-3.766, 0.888, 4.412], [-5.027, 3.559, 4.406], [-3.77, 4.454, 4.414], [-1.255, 4.453, 4.41], [-1.258, 0.895, 4.412], [0.0, 7.12, 4.413], [-2.507, -0.003, 4.421], [-2.515, 3.561, 4.42], [-6.29, 1.783, 5.639], [-6.276, 5.329, 5.648], [-7.538, 2.651, 5.648], [-5.034, 6.213, 5.668], [-5.017, 2.658, 5.667], [0.004, 6.222, 5.681], [-3.761, 5.359, 5.688], [-1.256, 1.802, 5.674], [-3.769, 1.802, 5.684], [-1.24, 5.353, 5.68], [-2.501, 6.229, 5.697], [-2.508, 2.678, 5.696], [-6.325, 0.849, 6.844], [-6.243, 4.381, 6.844], [-7.513, 3.57, 6.885], [-5.059, 0.027, 6.9], [-1.19, 4.427, 6.896], [-3.83, 0.879, 6.902], [-3.748, 4.481, 6.928], [-1.271, 0.934, 6.912], [-4.999, 3.563, 6.933], [-0.023, 0.031, 6.932], [-2.539, 0.064, 6.959], [-2.475, 3.614, 6.958], [-5.444, 1.785, 8.392], [-7.216, 5.368, 8.281], [-1.151, 2.872, 8.556], [-3.84, 6.486, 8.568], [-1.228, 0.244, 8.822], [-3.754, 3.718, 8.814], [-1.676, 5.015, 10.174], [-3.416, 1.421, 10.366], [-7.162, 1.502, 10.618], [-5.485, 5.082, 10.384], [-3.455, 6.08, 11.938], [-1.653, 2.944, 11.937], [-5.256, 2.915, 11.995], [-7.41, 6.046, 11.993], [-3.472, 4.004, 13.802], [-1.638, 0.467, 13.408], [-7.271, 3.951, 13.759], [-5.393, 0.407, 13.371], [-5.384, 2.438, 15.207], [-3.503, 6.572, 15.169], [-1.604, 2.461, 15.235], [-7.282, 6.558, 15.128], [-3.496, 1.433, 17.008], [-1.605, 5.04, 16.571], [-7.273, 1.418, 17.0], [-5.396, 5.041, 16.548]]}, "structure_relaxed_in_r2scan": {"lattice_angstrom": [[0.0, 7.121, 0.0], [-7.553, 0.0, 0.0], [-2.868, -1.097, 30.24]], "species": ["Ti", "Ti", "Ti", "Ti", "Sb", "Sb", "Sb", "Sb", "Ti", "Ti", "Ti", "Ti", "Ti", "C", "C", "C", "C", "C", "C", "C", "C", "C", "C", "C", "C", "C", "C", "C", "C", "C", "C", "C", "C", "C", "C", "C", "C", "C", "C", "C", "C", "C", "C", "C", "C", "C", "C", "C", "C", "C", "C", "C", "C", "C", "C", "C", "C", "C", "C", "C", "C", "C", "C", "C", "C", "C", "C", "C", "C", "C", "C", "C", "C", "C", "C", "C", "C", "C", "C", "C", "C", "C", "C", "C", "C", "C", "C", "C", "C", "C", "C", "C", "C", "C", "C", "C", "C", "C", "C", "C", "C", "C", "C", "C", "C", "C", "C", "C", "C", "C", "C", "C", "C", "C", "C", "C", "C", "C", "C", "C", "C", "C", "C", "C", "C", "C", "C", "C", "C", "C", "C", "C", "C", "C", "C", "C", "C", "C", "C", "C", "C", "C", "C", "C", "C", "C", "C", "C", "C", "C", "C", "C", "C", "C", "C", "C", "C", "Ti", "Ti", "Ti", "Ti", "Ti", "Ti", "Sb", "Sb", "Sb", "Sb", "Ti", "Ti", "Ti", "Ti", "Sb", "Sb", "Sb", "Sb", "Ti", "Ti", "Ti", "Ti", "Sb", "Sb", "Sb", "Sb"], "cartesian_positions_angstrom": [[-2.53, 4.028, -11.881], [-6.286, 4.028, -11.88], [-4.428, 0.015, -11.865], [-0.626, 0.02, -11.875], [-2.523, 1.564, -10.473], [-6.307, 1.517, -10.466], [-4.404, 4.971, -10.118], [-0.634, 4.97, -10.13], [-6.295, 6.485, -8.738], [-1.193, 0.172, -8.456], [-3.844, 0.179, -8.447], [-6.296, 3.31, -8.396], [-2.517, 4.253, -8.194], [-1.25, 1.776, -6.947], [-3.787, 1.778, -6.944], [-6.294, 5.326, -6.945], [-7.548, 6.206, -6.919], [-5.042, 6.206, -6.918], [-2.518, 2.593, -6.93], [-3.767, 5.393, -6.915], [-1.27, 5.394, -6.915], [-0.017, 2.641, -6.9], [-5.02, 2.644, -6.898], [-2.519, 6.269, -6.89], [-6.294, 1.822, -6.884], [-6.3, 0.875, -5.691], [-6.294, 4.434, -5.686], [-2.517, 3.558, -5.673], [-3.772, 4.447, -5.674], [-7.552, 7.118, -5.67], [-1.26, 4.444, -5.676], [-3.785, 0.887, -5.659], [-5.044, 7.124, -5.672], [-0.005, 3.564, -5.673], [-1.255, 0.884, -5.663], [-5.027, 3.568, -5.675], [-2.52, 0.026, -5.637], [-6.292, 5.337, -4.414], [-3.78, 1.786, -4.403], [-7.551, 2.671, -4.404], [-7.547, 6.227, -4.406], [-5.04, 6.231, -4.408], [-5.035, 2.675, -4.406], [-6.291, 1.782, -4.412], [-1.253, 1.782, -4.406], [-2.518, 6.229, -4.4], [-2.515, 2.665, -4.405], [-3.779, 5.344, -4.406], [-1.258, 5.342, -4.408], [0.0, 0.0, -3.147], [-1.259, 4.451, -3.147], [0.0, 3.561, -3.147], [-1.259, 0.89, -3.147], [-5.036, 0.0, -3.147], [-6.294, 4.451, -3.147], [-5.036, 3.561, -3.147], [-6.294, 0.89, -3.147], [-2.518, 0.0, -3.147], [-3.777, 4.451, -3.147], [-2.518, 3.561, -3.147], [-3.777, 0.89, -3.147], [-6.294, 1.78, -1.888], [0.0, 6.231, -1.888], [-6.294, 5.341, -1.888], [0.0, 2.67, -1.888], [-3.777, 1.78, -1.888], [-5.036, 6.231, -1.888], [-3.777, 5.341, -1.888], [-5.036, 2.67, -1.888], [-1.259, 1.78, -1.888], [-2.518, 6.231, -1.888], [-1.259, 5.341, -1.888], [-2.518, 2.67, -1.888], [-5.036, 3.561, -0.629], [-6.294, 0.89, -0.629], [-5.036, 0.0, -0.629], [-6.294, 4.451, -0.629], [-2.518, 3.561, -0.629], [-3.777, 0.89, -0.629], [-2.518, 0.0, -0.629], [-3.777, 4.451, -0.629], [0.0, 3.561, -0.629], [-1.259, 0.89, -0.629], [0.0, 0.0, -0.629], [-1.259, 4.451, -0.629], [-3.777, 5.341, 0.629], [-5.036, 2.67, 0.629], [-3.777, 1.78, 0.629], [-5.036, 6.231, 0.629], [-1.259, 5.341, 0.629], [-2.518, 2.67, 0.629], [-1.259, 1.78, 0.629], [-2.518, 6.231, 0.629], [-6.294, 5.341, 0.629], [-7.553, 2.67, 0.629], [-6.294, 1.78, 0.629], [-7.553, 6.231, 0.629], [-2.518, 0.0, 1.888], [-3.777, 4.451, 1.888], [-2.518, 3.561, 1.888], [-3.777, 0.89, 1.888], [0.0, 0.0, 1.888], [-1.259, 4.451, 1.888], [0.0, 3.561, 1.888], [-1.259, 0.89, 1.888], [-5.036, 0.0, 1.888], [-6.294, 4.451, 1.888], [-5.036, 3.561, 1.888], [-6.294, 0.89, 1.888], [-1.259, 1.78, 3.147], [-2.518, 6.231, 3.147], [-1.259, 5.341, 3.147], [-2.518, 2.67, 3.147], [-6.294, 1.78, 3.147], [-7.553, 6.231, 3.147], [-6.294, 5.341, 3.147], [-7.553, 2.67, 3.147], [-3.777, 1.78, 3.147], [-5.036, 6.231, 3.147], [-3.777, 5.341, 3.147], [-5.036, 2.67, 3.147], [-6.293, 4.449, 4.391], [-6.296, 0.89, 4.391], [0.005, 3.561, 4.4], [-5.039, 0.001, 4.404], [-3.772, 0.887, 4.41], [-5.033, 3.56, 4.409], [-3.775, 4.452, 4.412], [-1.256, 4.451, 4.408], [-1.258, 0.891, 4.408], [0.0, 7.121, 4.41], [-2.512, 0.0, 4.417], [-2.518, 3.567, 4.416], [-6.306, 1.779, 5.643], [-6.289, 5.332, 5.654], [-7.55, 2.65, 5.646], [-5.049, 6.208, 5.657], [-5.03, 2.65, 5.666], [-0.014, 6.218, 5.675], [-3.777, 5.355, 5.688], [-1.266, 1.797, 5.677], [-3.783, 1.79, 5.684], [-1.256, 5.345, 5.682], [-2.516, 6.233, 5.701], [-2.522, 2.676, 5.695], [-6.341, 0.846, 6.826], [-6.239, 4.37, 6.828], [-7.513, 3.561, 6.877], [-5.081, 0.018, 6.881], [-1.194, 4.424, 6.906], [-3.847, 0.868, 6.908], [-3.769, 4.466, 6.93], [-1.276, 0.924, 6.916], [-5.012, 3.545, 6.931], [-0.028, 0.023, 6.931], [-2.535, 0.055, 6.944], [-2.499, 3.606, 6.953], [-5.463, 1.719, 8.409], [-7.184, 5.347, 8.272], [-1.17, 2.857, 8.512], [-3.83, 6.425, 8.493], [-1.251, 0.256, 8.85], [-3.807, 3.72, 8.85], [-1.654, 4.973, 10.175], [-3.461, 1.362, 10.335], [-7.199, 1.53, 10.615], [-5.47, 5.122, 10.439], [-3.41, 6.11, 11.968], [-1.69, 2.85, 11.948], [-5.256, 2.85, 11.971], [-7.436, 6.139, 11.964], [-3.489, 3.989, 13.757], [-1.636, 0.434, 13.501], [-7.276, 3.949, 13.673], [-5.394, 0.381, 13.405], [-5.407, 2.521, 15.174], [-3.531, 6.472, 15.195], [-1.595, 2.558, 15.214], [-7.267, 6.459, 15.162], [-3.5, 1.468, 16.926], [-1.613, 5.028, 16.592], [-7.278, 1.443, 16.934], [-5.401, 5.015, 16.605]]}}], "notes_on_the_results": {"notes": ["the chemical potentials given are in the middle of the range that the two crystals allow; the search could add or remove atoms at those, as if from a reservoir, and the interface energy includes what that gained; had the two crystals been their only source, with pure elements left over, the same cells would give about 3.7 J/m², or less if those elements reacted in turn"]}, "run_times": ["structure search with the learned potential PET-MAD (183 atoms): 929 s on 16 vCPUs (AMD EPYC).", "r²SCAN relaxation in our DFT code (183 atoms): 392 s on 16 vCPUs (AMD EPYC).", "r²SCAN single point in our DFT code (183 atoms): 534 s on 16 vCPUs (AMD EPYC)."]}